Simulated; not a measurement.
{"formula": "TlAsSe2", "space_group": "P2_1/c", "property": "relaxed structure and ground state", "method": {"name": "rVV10", "program": "VASP 6.6.1", "in_general": "The crystal is relaxed with density functional theory in VASP, a plane-wave PAW code, using rVV10, a nonlocal van der Waals functional, with spin. DFT starts from a learned potential's guess (PET-MAD or PET-OMat) where that lies near the starting structure, and from the starting structure too where the guess goes far. A few collinear magnetic orders are tried wherever a moment survives, and the relaxation keeps the starting symmetry unless such an order lowers it. All this is at 0 K, for perfectly ordered crystals, without zero-point energy, spin–orbit coupling or a Hubbard U. VASP gives the energies, forces and stresses, and our own optimiser moves the atoms and the cell, with the stress corrected for the finite cutoff.", "caveats": ["Spin–orbit coupling, which is left out, may narrow or close this gap. In our tests on 202 insulators with thallium, pooled over methods from PBE and r²SCAN to hybrids and G₀W₀, it took 0.15 eV off the gap in the median, and up to 1.0."]}, "values": {"volume_Å3_per_atom": 28.87, "density_g_per_cm3": 6.29, "formation_energy_eV_per_atom": -0.23, "band_gap_eV": 0.84, "least_direct_gap_eV": 0.89, "magnetic_order": "none"}, "structure": {"cell": {"a": 6.34, "b": 24.167, "c": 12.817, "beta": 109.78}, "sites": [["Tl", "4e", 0.0498, 0.1762, 0.2674], ["Tl", "4e", 0.1258, 0.5675, 0.6122], ["Tl", "4e", 0.1454, 0.0783, 0.6175], ["Tl", "4e", 0.3162, 0.1742, 0.9952], ["As", "4e", 0.2295, 0.7068, 0.0095], ["As", "4e", 0.3792, 0.6902, 0.7533], ["As", "4e", 0.4147, 0.5513, 0.3609], ["As", "4e", 0.421, 0.0546, 0.3912], ["Se", "4e", 0.0011, 0.6894, 0.7665], ["Se", "4e", 0.1706, 0.6945, 0.4925], ["Se", "4e", 0.2027, 0.0615, 0.1554], ["Se", "4e", 0.2202, 0.5626, 0.1486], ["Se", "4e", 0.3606, 0.0475, 0.8735], ["Se", "4e", 0.3531, 0.5455, 0.8877], ["Se", "4e", 0.413, 0.1915, 0.5345], ["Se", "4e", 0.4462, 0.7106, 0.2281]], "relaxed_in": "rVV10", "starting_structure": "a measured one from the Crystallography Open Database", "before_relaxation": {"space_group": "P2_1/c", "cell": {"a": 6.243, "b": 23.633, "c": 12.356, "beta": 106.66}, "sites": [["Tl", "4e", 0.0498, 0.1782, 0.2779], ["Tl", "4e", 0.1452, 0.5642, 0.6038], ["Tl", "4e", 0.152, 0.0743, 0.6166], ["Tl", "4e", 0.3366, 0.1716, 0.9951], ["As", "4e", 0.2152, 0.7027, 0.0051], ["As", "4e", 0.3765, 0.6894, 0.7474], ["As", "4e", 0.4101, 0.554, 0.3598], ["As", "4e", 0.4202, 0.0562, 0.3914], ["Se", "4e", 0.0105, 0.6903, 0.7627], ["Se", "4e", 0.1473, 0.6957, 0.4812], ["Se", "4e", 0.2256, 0.065, 0.1639], ["Se", "4e", 0.2292, 0.5674, 0.1479], ["Se", "4e", 0.3398, 0.0442, 0.8714], ["Se", "4e", 0.345, 0.5416, 0.885], ["Se", "4e", 0.4364, 0.1938, 0.5487], ["Se", "4e", 0.4432, 0.7148, 0.2196]]}}, "measured": ["Measured at an unlisted temperature: a = 6.243 Å, b = 23.633 Å, c = 12.356 Å and β = 106.66° (Wacker and Kutoglu, Zeitschrift für Kristallographie - New Crystal Structures, 2003; COD 8100311). The relaxed volume is 5.8% larger. In the measured cell, the relaxed fractional coordinates put every atom within 0.21 Å of its measured place. One As atom's 3 nearest Se in the measured crystal lie at a mean of 2.38 Å, and in the relaxed one the same atoms lie at a mean of 2.51 Å. Either the calculation or the measurement may be at fault, since published coordinates are often much less sure than the cell."], "notes_on_the_results": {"notes": ["Relaxed TlAsSe₂: space group P2_1/c, 64 atoms in the primitive cell, 28.87 Å³ per atom, 6.29 g/cm³", "Neighbours: Tl1 and Tl3 have 7 Se at 3.18 to 3.59 Å. Tl2 and Tl4 have 7 Se at 3.17 to 3.78 Å and 1 Tl at 3.71 Å. As1 has 3 Se (1 at 2.41, 1 at 2.54 and 1 at 2.67 Å) [AsSe₃ trigonal pyramid]. As2 and As3 have 3 Se at 2.42 to 2.59 Å [AsSe₃ trigonal pyramid]. As4 has 4 Se at 2.45 to 2.87 Å. Se1 has 1 As at 2.46 Å and 4 Tl (3 at 3.28 to 3.35 and 1 at 3.78 Å). Se2 and Se5 have 1 As at 2.41 to 2.42 Å and 4 Tl at 3.18 to 3.49 Å. Se3 has 2 As at 2.52 and 2.87 Å (87° apart) and 4 Tl at 3.17 to 3.63 Å. Se4, Se6, Se7 and Se8 have 2 As at 2.45 to 2.72 Å (92 to 97° apart) and 3 Tl at 3.24 to 3.59 Å. The shortest Tl–As distance is 3.56 Å.", "DFT ends in this structure both from the starting structure and from a learned potential's guess.", "Formation energy: −0.230 eV per atom, from hcp Tl (space group P6_3/mmc), grey As (space group R-3m) and trigonal Se (space group P3_121).", "Magnetism: no moments survive from a start with parallel spins.", "Band gap (rVV10): 0.84 eV, indirect, from a point near k = (0.44, 0.08, −0.31) to the zone-boundary point k = (0.5, 0, 0). At their nearest, the two edges' k-points lie 0.19 Å⁻¹ apart. The least direct gap is 0.89 eV, at the zone-boundary point k = (0.5, 0, 0). Spin–orbit coupling, which is left out, may narrow or close this gap. In our tests on 202 insulators with thallium, pooled over methods from PBE and r²SCAN to hybrids and G₀W₀, it took 0.15 eV off the gap in the median, and up to 1.0. Here k is in the reciprocal axes of the conventional cell."]}, "run_times": {"this_calculation": ["The learned potential PET-MAD, first guess at the structure, which DFT may not use (64 atoms): 17 s on 4 vCPUs (Intel Xeon).", "VASP, rVV10 single point, 2 runs (64 atoms, 6 k-points, spin-polarised, light settings): 14 to 15 min each on 32 vCPUs (AMD EPYC).", "The learned potential PET-OMat, finite-difference Hessian to precondition DFT's relaxation, 3 runs (64 atoms): 18 to 28 s each on 4 vCPUs (AMD EPYC), summing to 72 s.", "VASP, rVV10 relaxation, 3 runs (64 atoms): from 97 min (12 k-points, 5 steps) to 2.1 h (6 k-points, 10 steps) on 32 vCPUs, summing to 5.4 h.", "VASP, rVV10 single point with band energies (64 atoms, 12 k-points, bands at 99 k-points): 3.9 h on 32 vCPUs (Intel Xeon).", "Together these used 314 vCPU-hours."]}}